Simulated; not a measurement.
{"formula": "Na2Mn(NH2)4", "space_group": "P2_1/c", "property": "refractive index and optical absorption", "method": {"name": "r²SCAN by independent particles, moved to HSE06's gap, without excitons, local fields, phonons or spin–orbit coupling", "program": "dft", "known_error": "We have no test on magnets, and in our tests on 54 other crystals with direct gaps over 1.2 eV, it missed the refractive index measured below the gap by 3% on average."}, "notes": ["In a magnet one shift for all transitions is crude, and those within an ion's own shell, which colour many such crystals, are missing.", "The onsets share the error of HSE06's gap. We have no test on such magnets, and in our tests on 44 magnetic insulators of 3d metals HSE06 missed the measured gap by 0.7 eV on average.", "The remaining notes are on the crystal's structure and ground state.", "r²SCAN can choose the wrong magnetic order, or give one to a crystal that really has none."], "caution": "The crystal's structure or ground state is in some doubt; see the notes after the results.", "structure": {"cell": {"a": 6.129, "b": 14.361, "c": 7.05, "beta": 115.91}, "sites": [["Na", "4e", 0.2183, 0.1488, 0.3626], ["Na", "4e", 0.2499, 0.5591, 0.0367], ["Mn", "4e", 0.261, 0.1165, 0.8386], ["N", "4e", 0.0065, 0.2126, 0.6437], ["N", "4e", 0.0695, 0.513, 0.2849], ["N", "4e", 0.4604, 0.16, 0.1532], ["N", "4e", 0.5048, 0.0861, 0.7021], ["H", "4e", -0.0025, 0.7483, 0.9827], ["H", "4e", 0.0525, 0.4967, 0.6544], ["H", "4e", 0.1654, 0.7191, 0.871], ["H", "4e", 0.1902, 0.5578, 0.3918], ["H", "4e", 0.3653, 0.6695, 0.3251], ["H", "4e", 0.3606, 0.6347, 0.7368], ["H", "4e", 0.417, 0.225, 0.1847], ["H", "4e", 0.4098, 0.5271, 0.7199]], "relaxed_in": "r²SCAN", "starting_structure": "a calculated one from the Materials Project"}, "values": {"refractive_index_at_long_wavelengths": 1.66, "electronic_permittivity": 2.75, "refractive_index_at_589_nm": 1.69, "refractive_index_at_589_nm_by_polarisation": {"at 7° from a": 1.67, "along b": 1.69, "nearly perpendicular to the ab plane": 1.72}, "birefringence_at_long_wavelengths": 0.034, "birefringence_at_589_nm": 0.049, "abbe_number": 23, "onset_of_direct_absorption_at_1_per_μm_eV": 3.09, "onset_above_band_gap_eV": 0.15, "onset_of_direct_absorption_at_10_per_μm_eV": 5.21, "direct_absorption_at_589_nm_per_μm": 0, "efficiency_of_an_ideal_solar_cell_0.5_μm_thick_by_direct_absorption_percent": 3.7}, "ground_state": {"method": "r²SCAN", "program": "dft", "energy_above_hull_meV_per_atom": 8, "magnetic_order": "antiferromagnetic"}, "notes_on_the_results": {"notes": ["Every transition is moved up by 1.20 eV, which makes the least direct gap 2.94 eV, as in HSE06. That is also its band gap.", "The transition across r²SCAN's least direct gap, at Γ, is weak: its Kane energy 2|p|²/m is 0.32 eV, as a mean over polarisations. That is summed over the 2 transitions within about 0.03 eV of the lowest. No transition at that point up to 3.0 eV higher has a mean Kane energy of 1 eV.", "Some polarisation reaches 1 per μm at 2.97 eV, and at 3.67 eV all of them do, a spread of 0.70 eV. The first polarisation lies nearly perpendicular to the ab plane and the last along a, 82° apart.", "Up to 10 eV, the mean ε₂, smoothed, has a peak of 2.2 at 7.0 eV.", "Sunlight (AM1.5G) offers 2.2 mA/cm² above the band gap of 2.94 eV, of which a film 500 nm thick on a mirror, with no reflection at its front, absorbs 1.5. With only the radiative loss of a perfect absorber with that gap, a film's efficiency would be 3.7%.", "The remaining notes are on the crystal's structure and ground state.", "Without a U, the gap in r²SCAN of a compound with moments on an open d shell can be several times too narrow."]}, "run_times": {"this_property": ["HSE06 single point with band energies (60 atoms, 12 k-points, bands at 6 k-points, spin-polarised): 2.5 min on 16 vCPUs (AMD EPYC).", "r²SCAN single point with independent-particle optics, 2 runs (60 atoms, 84 k-points, spin-polarised): 3.4 min (1 k-point for the optics, 97 empty bands) and 44 min (159 empty bands) on 16 vCPUs (AMD EPYC).", "Together these used 13 vCPU-hours."]}}